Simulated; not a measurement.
{"formula": "BaSi2O5", "space_group": "Pnma", "property": "electronic permittivity and Born charges", "method": {"name": "HSE06 perturbation theory, with the ions held, on the structure from r²SCAN", "program": "dft", "known_error": "In our tests of HSE06 on 19 crystals without moments, the electronic permittivity was typically 2% from the measured one, and at worst 35% too low."}, "notes": ["The indices and the reflectance, at normal incidence, hold well below the gap and above the vibrations, and the polarisability is by Clausius and Mossotti's relation. A single permittivity is a mean over directions, and the single index and the reflectance follow from the mean electronic permittivity. The principal indices are listed lowest first, and the birefringence is their spread.", "Tensors have x along a and y in the plane of a and b, and a Born tensor is that of the atom at its site's listed position, with a row for each direction of the field. An element's sites are numbered in the structure's order.", "The structure's stability wasn't tested in HSE06.", "The remaining notes are on the crystal's structure and ground state.", "The gap in r²SCAN is typically 20 to 30% too narrow, by our tests."], "values": {"electronic_permittivity": 2.56, "refractive_index": 1.6, "principal_refractive_indices": [1.584, 1.604, 1.61], "birefringence": 0.026, "reflectance_below_the_gap": 0.053, "electronic_polarisability_Å3_per_formula_unit": 9.87, "electronic_permittivity_tensor": [[2.59, 0, 0], [0, 2.57, 0], [0, 0, 2.51]], "born_charges_e": [{"site": "Ba", "mean": 2.63, "tensor": [[2.63, 0, -0.15], [0, 2.73, 0], [-0.02, 0, 2.51]]}, {"site": "Si", "mean": 3.13, "tensor": [[3.18, 0, -0.12], [-0.09, 3.17, -0.05], [0.1, 0.28, 3.04]]}, {"site": "O1", "mean": -1.8, "tensor": [[-1.36, 0, -0.04], [0, -2.94, 0], [-0.03, 0, -1.1]]}, {"site": "O2", "mean": -1.76, "tensor": [[-1.89, 0.11, 0.27], [0.15, -1.76, -0.2], [0.16, -0.14, -1.64]]}, {"site": "O3", "mean": -1.78, "tensor": [[-1.93, 0.02, 0.61], [-0.07, -1.31, 0.44], [0.74, 0.38, -2.11]]}]}, "measured": ["Measured: refractive index 1.617 (sanbornite (β, orthorhombic), at 589 nm, single value for biaxial crystal)."], "structure": {"cell": {"a": 13.557, "b": 7.7, "c": 4.633}, "sites": [["Ba", "4c", 0.0437, 0.25, 0.2152], ["Si", "8d", 0.1834, 0.5481, 0.6378], ["O", "4c", 0.3384, 0.25, 0.0448], ["O", "8d", 0.0865, 0.0375, 0.7619], ["O", "8d", 0.219, 0.0541, 0.3459]], "relaxed_in": "r²SCAN", "starting_structure": "a measured one from the Crystallography Open Database"}, "ground_state": {"method": "r²SCAN", "program": "dft", "energy_above_hull_meV_per_atom": 0, "magnetic_order": "none"}, "run_times": {"this_property": ["HSE06 single point (32 atoms, 6 k-points): 36 s on 16 vCPUs (AMD EPYC).", "HSE06 DFPT permittivity and Born charges with their ground state (32 atoms, 6 k-points): 3.9 min on 16 vCPUs (AMD EPYC).", "Together these used 72 vCPU-minutes."]}}